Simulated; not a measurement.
{"formula": "FeNbF6", "space_group": "P-1", "property": "band gap", "method": {"name": "HSE06, without phonons or spin–orbit coupling", "program": "dft", "known_error": "In our tests on 44 magnetic insulators of 3d metals, HSE06 missed the measured gap, mostly an edge of absorption, by 0.7 eV on average, and was usually too wide."}, "notes": ["The least direct gap is taken within one spin.", "An atomic sphere holds only a third to three quarters of a 4d or 5d ion's spin.", "Coordinates of k are in the reciprocal axes of the conventional cell.", "The remaining notes are on the crystal's structure and ground state.", "A non-collinear magnetic order, of which none was calculated, may be lower.", "r²SCAN+U can choose the wrong magnetic order, or give one to a crystal that really has none.", "With a U, an order of the d orbitals can distort a crystal far more than it really does."], "values": {"band_gap_eV": 2.16, "gap_type": "indirect", "valence_top_at": "zone-boundary point k = (0, 0, 0.5)", "conduction_bottom_at": "Γ", "least_direct_gap_eV": 2.32, "least_direct_gap_at": "zone-boundary point k = (0.5, 0.5, 0)", "sizes_of_the_largest_moments_within_atomic_spheres_μB": {"Fe": 3.46, "Nb": 0.48}}, "structure": {"cell": {"a": 5.168, "b": 5.205, "c": 5.568, "alpha": 63.75, "beta": 65, "gamma": 62}, "sites": [["Fe", "1a", 0, 0, 0], ["Nb", "1h", 0.5, 0.5, 0.5], ["F", "2i", 0.1435, 0.3745, 0.7379], ["F", "2i", 0.2533, 0.8702, 0.2515], ["F", "2i", 0.3665, 0.7384, 0.7497]], "relaxed_in": "r²SCAN+U (U = 2.5 eV on Fe)", "starting_structure": "a calculated one from the Materials Project"}, "ground_state": {"method": "r²SCAN+U", "program": "dft", "energy_above_hull_meV_per_atom": 2, "band_gap_eV": 0.66, "magnetic_order": "ferrimagnetic"}, "notes_on_the_results": {"notes": ["Both edges belong to the minority spin.", "The remaining notes are on the crystal's structure and ground state.", "The crystal's relaxation began in space group R-3 with 8 atoms in the primitive cell, and didn't keep that symmetry."]}, "run_times": {"this_property": ["HSE06 single point with band energies (8 atoms, 4×4×4 k-mesh, bands at 1 k-point, spin-polarised): 32 s on 16 vCPUs (AMD EPYC)."]}}